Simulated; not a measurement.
{"fragment": "H", "formula": "H", "covered_by": "(Cp)*, 3 in the cell, or 1.7 a nm²", "abbreviations": {"Cp": "cyclopentadienyl, C5H5"}, "face": "Rh(211)", "about": "Part of a network of reactions for the thermal atomic layer deposition of Rh on itself. The slab was cut from the crystal at rev-vdW-DF2's lattice (a = 3.811 Å), and is 8.4 Å thick, with its lowest 50% of atoms held. It has (111) terraces three atoms wide, between (100) steps. In rev-vdW-DF2's tests of this slab with Cl, CO and an adatom, a finer k-mesh than the energies' moved an energy of adsorption by up to 0.02 eV (1.3%), a wider cell (where the site was the same) by 0.006 eV (0.4%), and more held layers by 0.03 eV (1.7%), where the percentages are of those energies' mean size. The clean slab has no moment in rev-vdW-DF2, but r²SCAN+rVV10 has a magnetic state that is 2 meV an atom lower, which isn't used.", "method": "Plane-wave PAW DFT in our DFT code. rev-vdW-DF2 made the structures and vibrations, from starts that learned potentials proposed, and r²SCAN+rVV10, optB88-vdW and RPBE are single points on those structures. optB88-vdW is close kin to rev-vdW-DF2, so their agreement shows little. RPBE has no dispersion, so it binds large fragments too weakly, to the slab and to each other. A star marks what is adsorbed. Energies are electronic, with no zero-point energy unless they say so. PET-MAD ran with D3 dispersion. The slab is Rh120, with its lowest 60 atoms held, in a cell of 1.78 nm² by 25 Å, with a dipole correction. Its k-mesh is 2×2 shifted for structures and 2×2 shifted for energies, which are extrapolated from a Gaussian smearing of 0.2 eV. Each energy had a search for lower electronic states. rev-vdW-DF2's also tested for a magnet, and the other methods have spin only where it found one. In a bond or a structure the slab's atoms are marked (s) and the layer's (l), and z is from the slab's highest atom under the layer alone. Atoms count as bonded within 1.22 times the sum of their covalent radii plus 0.1 Å, and hollows of different stacking aren't told apart. Wavenumbers are with the slab held still, so by the reduced mass the stretch of a bond to one of its atoms is too low, by up to about half where that atom is much the lighter. The layer is held still too, so the stretch of a heavy atom's bond to one of its light atoms can be several times too low. The layer's copies are spectators, and whatever the equation names is added to them. Every structure has that same count, which stay whole on the slab but are arranged anew, and its energy is taken against the layer alone, as its own search arranged it, which needn't be the lowest way. What is added can squeeze the spectators into the rest of a small cell, which can cost more than on a wide face at this coverage. Only a metal atom that is added, bare or in a complex, may bond to spectators, and not if one of its ligands is their like. Any other bond to one counts as another species, and so as another step. Whether such a layer would form, or last at a process's temperature, isn't tested here.", "the_layer_alone_in_rev-vdW-DF2": {"copies_by_their_bonds": {"C to 1 Rh (×5)": 3}}, "known_errors": ["Against 9 binding energies of H, O and small molecules on Ru, Rh and Ir, derived from measurements, the mean absolute error was 0.33 eV (29% of the mean size) in rev-vdW-DF2, 0.49 (43%) in r²SCAN+rVV10, 0.33 (29%) in optB88-vdW and 0.29 (25%) in RPBE. In rev-vdW-DF2, all of them were too strong. RPBE's error is mostly that of NH₃ and two alkanes, which it binds too weakly or not at all. In rev-vdW-DF2, 7 differences between them of over 0.2 eV (0.61 on average) were 25% off, and 100% had the right sign. So rev-vdW-DF2 missed our pass mark (0.2 eV and 25%, with differences under 50% off and 85% right in sign). Trends between faces are barely tested. No measured case had a halogen, a precursor or a large ligand, or was on Mo or a compound.", "That check is of clean faces. Among spectators only two values were checked, water's binding among O on Ru and CO's barrier to burning among O on Rh (with 0.44 of a layer, against the measured 0.5), and the mean absolute error was 0.18 eV (20% of the mean size) in rev-vdW-DF2, 0.33 (37%) in r²SCAN+rVV10, 0.18 (21%) in optB88-vdW and 0.27 (30%) in RPBE. These are too few for a pass.", "A lower arrangement may exist. A fragment that is no step's reactant has seldom had such a start.", "Of 161 random states and tops on covered faces, a search twice as long from another seed found one lower by over 0.1 eV for 29 (18%), by 1.12 eV at most, and only a higher one for 25. It found one for 1 of the 2 that had none.", "In 14 random cases with no spin in the narrower cells, VASP's r²SCAN+rVV10 gave the saddles' heights over their two ends within 0.008 eV of this program's on average (1.0% of their mean size), and 0.04 eV at worst."], "search": "The learned potential PET-MAD relaxed 66 starts, and then 32 changes to the lowest. Some were set aside, as it bonded to a spectator (4 starts); a spectator broke up (1 start). Another learned potential relaxed the lowest again. DFT relaxed 4 of the proposed structures.", "reaction": "0.5 H2(g) → H*", "its_energy_eV": {"covered": {"rev-vdW-DF2": -0.6, "r²SCAN+rVV10": -0.71, "optB88-vdW": -0.56, "RPBE": -0.46, "range": "0.25 eV, 43% of their mean size (0.15 eV without RPBE)", "signs": "agree"}, "clean": {"rev-vdW-DF2": -0.56, "r²SCAN+rVV10": -0.68, "optB88-vdW": -0.52, "RPBE": -0.43}}, "rise_from_the_clean_face_eV": {"rev-vdW-DF2": -0.03, "r²SCAN+rVV10": -0.04, "optB88-vdW": -0.03, "RPBE": -0.03, "range": "0.01 eV, of values near zero (0.01 eV without RPBE)", "signs": "too near zero to tell"}, "in_rev-vdW-DF2": {"bonded": "H to 2 Rh", "bonded_on_the_clean_face": "H to 2 Rh", "bonds_to_the_slab_Å": {"H1–Rh(s)": [1.76, 1.77]}, "bader_charge_e": -0.2, "work_function_eV": {"the_layer_alone": 4.18, "with_it": 4.22}, "wavenumbers_cm-1": "315 1023 1292", "to_the_nearest_spectators_Å": ["H1–H(l) 3.20", "H1–H(l) 4.02", "H1–H(l) 5.62"], "structure_Å": "H1 0.00 0.00 1.01; Rh(s) -0.73 1.23 -0.04; Rh(s) -0.20 -1.40 -0.04; H(l) 3.01 -0.88 1.62; H(l) -1.42 -3.61 2.08; H(l) 3.81 4.00 2.07"}, "notes": ["Some of the clean face's values are from a cell of another width."], "run_times": ["a search for a fragment's layers with the learned potential PET-MAD (220 atoms): 8,551 s on 16 vCPUs (AMD EPYC).", "anneals by molecular dynamics, and relaxations with a learned potential, and not DFT (150 atoms): 144 s on one shared H100.", "relaxations with a learned potential, and not DFT, 2 runs (150 to 151 atoms): 2 s each on one shared H100.", "rev-vdW-DF2 relaxation of a slab in our DFT code, 9 runs (150 to 151 atoms): 309 to 1,125 s each on 16 vCPUs (AMD EPYC, Intel Xeon).", "rev-vdW-DF2 single point on a slab in our DFT code, with a search for lower electronic states, 4 runs (150 to 151 atoms): 117 to 639 s each on 16 vCPUs (AMD EPYC, Intel Xeon).", "a search for a fragment's poses with the learned potential PET-MAD (121 atoms): 96 s on 16 vCPUs (AMD EPYC).", "a search for a fragment's poses among spectators with the learned potential PET-MAD (151 atoms): 559 s on 16 vCPUs (Intel Xeon).", "r²SCAN+rVV10 single point on a slab in our DFT code, with a search for lower electronic states, 2 runs (150 to 151 atoms): 335 to 363 s each on 16 vCPUs (AMD EPYC).", "optB88-vdW single point on a slab in our DFT code, with a search for lower electronic states, 2 runs (150 to 151 atoms): 198 to 751 s each on 16 vCPUs (Intel Xeon).", "RPBE single point on a slab in our DFT code, with a search for lower electronic states, 2 runs (150 to 151 atoms): 78 to 95 s each on 16 vCPUs (AMD EPYC, Intel Xeon).", "rev-vdW-DF2 force constants of an adsorbate by finite differences in our DFT code (151 atoms): 536 s on 16 vCPUs (Intel Xeon)."]}